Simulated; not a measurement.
{"series": "Guests in place of Ta at the (11-22) twin boundary of TaN (WC type)", "what_changes": "the guest", "about": "These values are gathered from the members' own records, and the series may have further members that aren't given here. A pair of members is compared in the methods that have both. The methods disagree on it if two put it in opposite orders, each by more than any stated margin, and it's otherwise too close to tell if one is within that margin. Signs are counted likewise. A percentage is null where the mean size is within the margin. Agreement between methods doesn't show that they're right.", "quantities": [{"quantity": "segregation energy, in eV: the guest's lowest form at the boundary less its lowest in the bulk, so negative where it's bound", "methods_and_checks": [{"for": ["Al in place of Ta"], "about": "r²SCAN relaxations, from a learned potential's search, with the other methods as single points on those structures, scaled to their own lattices. They're at 0 K, with one guest in a small periodic cell. A guest is kept to its named sort of site, in the bulk too, though it may prefer another. In our tests on 6 cases in conducting compounds, twice the area moved the lowest segregation energy by 0.03 eV on average (3% of the mean size, and at most 0.05 eV), and the change in the work of separation by 0.02 eV on average (2% of the mean size, and at most 0.03 eV). Harder searches on other potentials found a form over 0.05 eV lower, in the bulk or at the boundary, in 1 of 20 random cases, and on the faces in 1 of 20. The wider cells were of NiAl, RuAl and TiN, the searches were in those, ZrN and TaN, and neither had a silicide or an antisite. The perfect crystal's energy, from which a segregation energy counts, is corrected to a cell of 432 sites, by r²SCAN's change there, in every method. Too few measurements could be compared to pass or fail our segregation energies in conducting compounds. Against the only one, a loosely measured free energy in NiAl, r²SCAN bound the guest too strongly, by 438% of the measured size."}, {"for": ["Cu in place of Ta"], "about": "r²SCAN relaxations, from a learned potential's search, with the other methods as single points on those structures, scaled to their own lattices. They're at 0 K, with one guest in a small periodic cell. A guest is kept to its named sort of site, in the bulk too, though it may prefer another. In our tests on 6 cases in conducting compounds, twice the area moved the lowest segregation energy by 0.03 eV on average (3% of the mean size, and at most 0.05 eV), and the change in the work of separation by 0.02 eV on average (2% of the mean size, and at most 0.03 eV). Harder searches on other potentials found a form over 0.05 eV lower, in the bulk or at the boundary, in 1 of 20 random cases, and on the faces in 1 of 20. The wider cells were of NiAl, RuAl and TiN, the searches were in those, ZrN and TaN, and neither had a silicide or an antisite. Too few measurements could be compared to pass or fail our segregation energies in conducting compounds. Against the only one, a loosely measured free energy in NiAl, r²SCAN bound the guest too strongly, by 438% of the measured size."}], "members": [{"member": "Al in place of Ta", "r²SCAN": -1.72, "PBEsol": -1.34, "RPBE": -1.58}, {"member": "Cu in place of Ta", "r²SCAN": -2.21, "PBEsol": -2.03, "RPBE": -2.1}], "agreement": {"margin": 0.05, "all methods": {"on_each_member's_sign": {"agree": 2, "disagree": 0}, "on_each_pair's_order": {"agree": 1, "disagree": 0}}, "PBEsol against r²SCAN": {"on_each_member's_sign": {"agree": 2, "disagree": 0}, "on_each_pair's_order": {"agree": 1, "disagree": 0}, "mean_difference": 0.28, "mean_absolute_difference_as_percent_of_the_mean_size": 14.2, "mean_absolute_difference_in_changes_between_members_as_percent_of_their_mean_size": 40.8}, "RPBE against r²SCAN": {"on_each_member's_sign": {"agree": 2, "disagree": 0}, "on_each_pair's_order": {"agree": 1, "disagree": 0}, "mean_difference": 0.125, "mean_absolute_difference_as_percent_of_the_mean_size": 6.4, "mean_absolute_difference_in_changes_between_members_as_percent_of_their_mean_size": 6.1}}}, {"quantity": "change in the ideal work of separation, in eV for each guest, when the boundary is parted into two free faces, with the guest in its lowest form on or just under either face", "methods_and_checks": ["r²SCAN relaxations, from a learned potential's search, with the other methods as single points on those structures, scaled to their own lattices. They're at 0 K, with one guest in a small periodic cell. A guest is kept to its named sort of site, in the bulk too, though it may prefer another. In our tests on 6 cases in conducting compounds, twice the area moved the lowest segregation energy by 0.03 eV on average (3% of the mean size, and at most 0.05 eV), and the change in the work of separation by 0.02 eV on average (2% of the mean size, and at most 0.03 eV). Harder searches on other potentials found a form over 0.05 eV lower, in the bulk or at the boundary, in 1 of 20 random cases, and on the faces in 1 of 20. The wider cells were of NiAl, RuAl and TiN, the searches were in those, ZrN and TaN, and neither had a silicide or an antisite. Too few measurements could be compared to pass or fail our changes to cohesion in conducting compounds. r²SCAN had the right sign for 0 of 2 guests that mechanical tests find to strengthen NiAl's boundaries, or for 2 of 2 with the guest left where the cut finds it. No other compound was checked."], "members": [{"member": "Al in place of Ta", "note": "In r²SCAN, on the faces, the final single point has forces of up to 0.40 eV/Å, so the form may lie somewhat lower. In r²SCAN, on the faces, the cell without the guest is magnetic, which may be an artefact.", "r²SCAN": -1.19, "PBEsol": -1.31, "RPBE": -1.11}, {"member": "Cu in place of Ta", "note": "In r²SCAN, on the faces, the final single point has forces of up to 0.28 eV/Å, so the form may lie somewhat lower. In r²SCAN, on the faces, the cell without the guest is magnetic, which may be an artefact.", "r²SCAN": -0.94, "PBEsol": -0.92, "RPBE": -0.83}], "agreement": {"margin": 0.05, "all methods": {"on_each_member's_sign": {"agree": 2, "disagree": 0}, "on_each_pair's_order": {"agree": 1, "disagree": 0}}, "PBEsol against r²SCAN": {"on_each_member's_sign": {"agree": 2, "disagree": 0}, "on_each_pair's_order": {"agree": 1, "disagree": 0}, "mean_difference": -0.05, "mean_absolute_difference_as_percent_of_the_mean_size": 6.6, "mean_absolute_difference_in_changes_between_members_as_percent_of_their_mean_size": 56.0}, "RPBE against r²SCAN": {"on_each_member's_sign": {"agree": 2, "disagree": 0}, "on_each_pair's_order": {"agree": 1, "disagree": 0}, "mean_difference": 0.095, "mean_absolute_difference_as_percent_of_the_mean_size": 8.9, "mean_absolute_difference_in_changes_between_members_as_percent_of_their_mean_size": 12.0}}}]}